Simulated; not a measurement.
{"formula": "Cu2B2Se3S", "space_group": "C2", "property": "elastic stiffness", "method": {"name": "r²SCAN, from the stresses under strains of about 1% with the atoms relaxed, at 0 K", "program": "dft", "known_error": "In our tests of r²SCAN on semiconductors and insulators without moments, the bulk modulus was typically 6% from the measured one (167 crystals), and the shear modulus 4%, mostly too high (57)."}, "notes": ["The constants are the independent ones, in Voigt's notation, with x along a and y in the plane of a and b.", "The first three moduli are a polycrystal's, as Hill's means of Reuss's and Voigt's bounds, and they give the sound speeds and the Debye temperature. The hydrostatic bulk modulus is a single crystal's, in the limit of zero pressure. The minimum conductivity is Cahill's estimate of what vibrations alone would carry in the same solid fully disordered, at high temperature, and isn't the crystal's.", "An elastically stable crystal can still have unstable vibrations.", "The remaining notes are on the crystal's structure and ground state.", "r²SCAN puts Cu's and Ag's filled d levels too high, so such a compound's gap is typically 0.6 to 1.1 eV too narrow, and can close."], "values": {"bulk_modulus_GPa": 103, "shear_modulus_GPa": 56.8, "young_modulus_GPa": 144, "poisson_ratio": 0.27, "elastically_stable": true, "elastic_constants_GPa": {"C11": 177, "C12": 78.2, "C13": 54.4, "C22": 161, "C23": 75.7, "C33": 174, "C44": 72.2, "C55": 47.5, "C66": 78.8, "C15": -18.8, "C25": 3.8, "C35": 12.8, "C46": -3.3}, "density_g_per_cm3": 5.37, "hydrostatic_bulk_modulus_GPa": 103, "bulk_modulus_bounds_GPa": [103, 103], "shear_modulus_bounds_GPa": [53.8, 59.9], "universal_anisotropy_index": 0.57, "bulk_over_shear_modulus": 1.81, "young_moduli_along_x_y_z_GPa": [126, 108, 132], "linear_compressibilities_along_x_y_z_per_TPa": [3.29, 3.01, 3.4], "longitudinal_sound_speed_km_per_s": 5.77, "transverse_sound_speed_km_per_s": 3.25, "mean_sound_speed_km_per_s": 3.62, "debye_temperature_K": 426, "minimum_lattice_thermal_conductivity_W_per_m_K": 1.1}, "structure": {"cell": {"a": 10.737, "b": 5.263, "c": 5.166, "beta": 117.81}, "sites": [["Cu", "4c", 0.1166, 0, 0.8531], ["B", "4c", 0.1214, 0.4779, 0.3818], ["Se", "2a", 0, 0.6847, 0], ["Se", "4c", 0.2494, 0.233, 0.2929], ["S", "2b", 0, 0.29, 0.5]], "relaxed_in": "r²SCAN", "starting_structure": "a calculated one from the Open Quantum Materials Database"}, "ground_state": {"method": "r²SCAN", "program": "dft", "energy_above_hull_meV_per_atom": 43, "magnetic_order": "none"}, "run_times": {"this_property": ["r²SCAN relaxation in a fixed cell for the elastic constants, 9 runs (8 atoms, 147 k-points): from 22 s to 67 s (both of those: 5 steps) on 4 vCPUs, summing to 7.2 min."]}}